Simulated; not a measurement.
{"formula": "YAg3Zn8", "space_group": "P3m1", "property": "electric field gradients and quadrupole couplings", "method": {"name": "r²SCAN", "program": "dft", "known_error": "In our tests on 74 crystals, 83 quadrupole couplings of various elements lay typically 10% from the measured ones, and within 25% four times in five, though small ones can be far off."}, "notes": ["The gradients are for atoms at rest. Vzz is the tensor's principal value of largest size. A coupling is the size of eQVzz/h, for the isotope's tabulated quadrupole moment Q (Stone, IAEA, INDC(NDS)-0833, 2021). A site's number counts its element's sites in the structure's order."], "caution": "Some of these results are doubtful; see the notes after them.", "values": {"sites": {"Y": {"Vzz_1e21_V_per_m2": -2.9, "asymmetry": 0.0}, "Ag1": {"Vzz_1e21_V_per_m2": 0.43, "asymmetry": 0.0}, "Ag2": {"Vzz_1e21_V_per_m2": null}, "Ag3": {"Vzz_1e21_V_per_m2": 2.81, "asymmetry": 0.0}, "Zn1": {"Vzz_1e21_V_per_m2": -6.21, "asymmetry": 0.0, "Vzz_axis": "along c", "isotope": "67Zn", "quadrupole_coupling_size_MHz": 18.3, "highest_NQR_line_MHz": 5.5}, "Zn2": {"Vzz_1e21_V_per_m2": -0.66, "asymmetry": 0.0, "Vzz_axis": "along c", "isotope": "67Zn", "quadrupole_coupling_size_MHz": 1.94, "highest_NQR_line_MHz": 0.582}, "Zn3": {"Vzz_1e21_V_per_m2": 2.6, "asymmetry": 0.57, "Vzz_axis": "at 78° to its shortest bond (to Zn)", "isotope": "67Zn", "quadrupole_coupling_size_MHz": 7.67, "highest_NQR_line_MHz": 2.18}, "Zn4": {"Vzz_1e21_V_per_m2": -4.2, "asymmetry": 0.45, "Vzz_axis": "at 36° to its shortest bond (to Zn)", "isotope": "67Zn", "quadrupole_coupling_size_MHz": 12.4, "highest_NQR_line_MHz": 3.59}}}, "structure": {"cell": {"a": 5.08, "c": 8.638}, "sites": [["Y", "1a", 0, 0, 0], ["Ag", "1a", 0, 0, 0.3697], ["Ag", "1b", "1/3", "2/3", 0.4991], ["Ag", "1b", "1/3", "2/3", 0.8543], ["Zn", "1c", "2/3", "1/3", 0.4443], ["Zn", "1c", "2/3", "1/3", 0.9371], ["Zn", "3d", 0.498, 0.502, 0.203], ["Zn", "3d", 0.8361, 0.1639, 0.6832]], "relaxed_in": "r²SCAN", "starting_structure": "a calculated one from the Alexandria database"}, "ground_state": {"method": "r²SCAN", "program": "dft", "energy_above_hull_meV_per_atom": 82, "magnetic_order": "none"}, "notes_on_the_results": {"notes": ["In 10²¹ V/m², Vzz comes out as +0.18 (asymmetry 0.00) at Ag2. That isn't given as a value, since it changes much with the k-points.", "At Y, Ag1 and Ag3, a coarser mesh of k-points may change the gradient by up to a quarter, or by 0.04 × 10²¹ V/m² where it is small."]}, "run_times": {"this_property": ["r²SCAN single point with electric field gradients (12 atoms, 1,352 k-points): 17 s on 16 vCPUs (AMD EPYC).", "r²SCAN single point with electric field gradients (12 atoms, 576 k-points): 41 s on 4 vCPUs (AMD EPYC).", "Together these used 7.3 vCPU-minutes."]}}